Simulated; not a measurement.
{"material": "NiAs on Ga₂AsP(001)", "family": "semiconductors under one contact", "design": {"semiconductor": "Ga2AsP", "face": "(001)", "contact": "NiAs"}, "name": "NiAs on Ga₂AsP(001)", "semiconductor": "Ga2AsP", "semiconductor_face": "(001)", "contact": "NiAs", "contact_structure": "NiAs type", "contact_space_group": "P6_3/mmc", "spin": "none, so any magnetic order is left out", "terminating_element": null, "segregated_element": null, "method": "Periodic cells of alternating semiconductor and contact, each with two interfaces and its own orientation of the contact, which takes the strain. The learned potential PET-MAD chose each cell's endings and arrangement. Our DFT code then relaxed all but the semiconductor's middle in r²SCAN (PAW, 480 eV). A barrier joins r²SCAN's Fermi level to the bulk's HSE06 band edges through the electrostatic potential in that middle, with spin–orbit coupling in the valence edge. It and the interface energy are means of the cell's two interfaces. The interface energy is against the bulk semiconductor and the strained contact, whose strain energy is the learned potential's, at the chemical potentials given, which are in the middle of any range that is left free, and against the pure element for any added atoms. That with no reservoir has each cell at the potentials that favour it least, of those that the two crystals allow with the difference between the two mixed elements held as given. A relaxation has settled once its forces are under 0.12 eV/Å and the next step promises under 0.03 eV, or once they are under 0.35 eV/Å and two steps have gained under 0.03 eV.", "check_against_measurements": {"summary": "The calculated electron barriers were compared with 84 published values, for cleanly laid metals and a few silicides on 16 semiconductors, and their difference between two semiconductors under one contact was 0.42 eV off (root mean square), or 0.38 eV without two partly finished cases. Diamond, SiC, GaN and ZnO were then set aside, as their barriers had been 0.6 to 1.2 eV off in separate checks of changing the contact, and on the other eleven it was 0.30 eV off, against 0.58 eV for predicting none, with barriers that were 0.16 eV too low on average, and nearly 0.4 eV on ZnS, ZnTe and CdTe. The difference between two contacts on one III–V crystal was worse than predicting none, and so was that between two nitrides or other such compounds on Si or Ge. On Ge, counting a later comparison, six of the seven contacts that were calculated under 0.35 eV measure 0.49 to 0.60. The ordered alloys, InAs, GaSb, AlSb, AlP, BP, BAs, BeTe, CdSe, the polar faces of CdS, compound contacts on any of these but Si and Ge, hole barriers, interface energies and the effect of changing the face are unchecked.", "properties": {"electron barrier": {"bar": "missed, with an error in a change of 0.42 eV, against a bar of 0.40 and 1.50 for predicting no change, once two partly finished cases are counted", "least_change_taken_as_resolved": "0.45 eV"}}, "failed": {"a barrier's change between two contacts on one III–V crystal": "an error in a change of 0.22 eV, against a bar of 0.40 and 0.17 for predicting no change", "a barrier's change between two nitrides or other such compounds on Si or Ge": "an error in a change of 0.36 eV, against a bar of 0.40 and 0.26 for predicting no change"}}, "notes": ["arsenic's chemical potential is against its layers as r²SCAN relaxed them, which lie much further apart than in grey arsenic", "every interface is clean and at 0 K; the search lets the outer 3 to 4 Å of each crystal mix, which for a reactive metal can take up most or all of the contact, as that may be only 11 Å thick", "the search is short and can miss the lowest arrangement, and the barriers have no image lowering or band bending", "the k-mesh is shifted to leave out the zone's centre, so states at a band's very edge aren't sampled; a negative barrier means that the Fermi level lies in the band, and its size is rough", "VASP supplied the band edges' small steps from the k-mesh to the true extrema, and the spin–orbit shift", "the two mixed elements' chemical potentials differ as the energies of formation of GaAs and GaP do, or as nearly as the contact allows", "Ga₂AsP is an ordered crystal, which stands for the alloy with equal parts"], "caution": "Some of these results are doubtful; see the notes after them.", "electron_barrier_eV": 1.17, "hole_barrier_eV": 0.64, "hse06_band_gap_eV": 1.81, "interface_energy_J_per_m2": 1.04, "interface_energy_with_no_reservoir_J_per_m2": 1.13, "values_are": "means over the cells", "cells_without_a_result": 0, "barrier_standard_error_eV": 0.1, "barrier_standard_error_is": "from the 0.14 eV by which such a contact's cells usually scatter", "chemical_potentials_against_the_elements_eV": {"Ga": -0.6, "As": -0.29, "P": -0.44, "Ni": -0.29}, "cells": [{"contact_face": "(10-10)", "contact_strains_percent": [5.1, -2.4], "area_angstrom2": 92.7, "formula": "As71Ga60Ni40P25", "electron_barrier_eV": 1.22, "hole_barrier_eV": 0.58, "interface_energy_J_per_m2": 1.07, "rough_electron_barriers_at_the_semiconductors_upper_and_lower_faces_from_the_field_in_its_middle_eV": [1.14, 1.31], "k_mesh": [4, 4, 1], "largest_force_eV_per_angstrom": 0.099, "relaxation_settled": true, "thickest_mixed_layer_angstrom": 0.0, "contact_atoms": 80, "contact_atoms_over_3.6_angstrom_from_the_semiconductors": 51, "structure_from_the_learned_potential": {"lattice_angstrom": [[7.861, 3.931, 0.0], [-7.861, 7.861, 0.0], [1.282, -1.056, 39.97]], "species": ["As", "As", "As", "As", "As", "As", "As", "As", "As", "As", "Ni", "Ni", "Ni", "Ni", "Ni", "Ni", "Ni", "Ni", "Ni", "Ni", "As", "As", "As", "As", "As", "As", "Ga", "Ga", "Ga", "Ga", "Ga", "Ga", "As", "As", "As", "As", "As", "As", "Ga", "Ga", "Ga", "Ga", "Ga", "Ga", "P", "P", "P", "P", "P", "P", "Ga", "Ga", "Ga", "Ga", "Ga", "Ga", "As", "As", "As", "As", "As", "As", "Ga", "Ga", "Ga", "Ga", "Ga", "Ga", "P", "P", "P", "P", "P", "P", "Ga", "Ga", "Ga", "Ga", "Ga", "Ga", "As", "As", "As", "As", "As", "As", "Ga", "Ga", "Ga", "Ga", "Ga", "Ga", "P", "P", "P", "P", "P", "P", "Ga", "Ga", "Ga", "Ga", "Ga", "Ga", "As", "As", "As", "As", "As", "As", "Ga", "Ga", "Ga", "Ga", "Ga", "Ga", "P", "P", "P", "P", "P", "P", "Ga", "Ga", "Ga", "Ga", "Ga", "Ga", "As", "As", "As", "As", "As", "As", "Ga", "Ga", "Ga", "Ga", "Ga", "Ga", "P", "As", "As", "As", "As", "As", "Ni", "Ni", "Ni", "Ni", "Ni", "Ni", "Ni", "Ni", "Ni", "Ni", "As", "As", "As", "As", "As", "As", "As", "As", "As", "As", "Ni", "Ni", "Ni", "Ni", "Ni", "Ni", "Ni", "Ni", "Ni", "Ni", "As", "As", "As", "As", "As", "As", "As", "As", "As", "As", "Ni", "Ni", "Ni", "Ni", "Ni", "Ni", "Ni", "Ni", "Ni", "Ni"], "cartesian_positions_angstrom": [[2.817, 7.774, -16.192], [-0.3, 1.495, -16.103], [-3.553, 7.001, -16.14], [1.372, 4.584, -16.05], [-2.125, 10.186, -16.067], [4.303, 5.083, -15.01], [-0.341, 7.498, -15.035], [0.739, 10.705, -15.1], [-2.11, 4.287, -15.02], [2.921, 1.719, -15.043], [-0.001, 5.255, -14.347], [1.668, 8.666, -14.369], [-5.01, 7.184, -14.335], [-1.541, 2.136, -14.23], [-2.339, 6.45, -14.164], [3.7, 7.097, -14.087], [-1.027, 9.644, -14.071], [0.845, 1.146, -14.035], [4.532, 3.002, -13.99], [2.427, 4.584, -13.654], [-4.141, 5.322, -13.161], [0.513, 3.296, -13.111], [1.566, 6.665, -13.035], [6.393, 3.971, -12.976], [-1.998, 8.112, -12.571], [-5.811, 7.976, -12.305], [3.842, 4.025, -11.687], [-0.04, 7.595, -11.212], [-3.217, 4.114, -11.091], [-0.72, 3.758, -11.063], [0.018, 11.595, -11.019], [-3.815, 8.124, -10.945], [3.931, 5.933, -9.974], [3.924, 2.292, -9.744], [-0.023, 5.709, -9.718], [0.036, 9.598, -9.716], [-3.862, 6.016, -9.673], [-0.06, 1.848, -9.691], [2.022, 5.876, -8.404], [5.8, 5.834, -8.334], [-1.97, 9.848, -8.308], [1.959, 2.013, -8.309], [-5.862, 5.879, -8.283], [-1.934, 5.918, -8.222], [1.98, 7.824, -6.979], [-5.89, 7.876, -6.971], [5.891, 3.921, -6.936], [-1.981, 3.895, -6.964], [-1.967, 7.893, -6.932], [1.969, 3.961, -6.959], [-3.93, 3.931, -5.61], [-3.93, 7.862, -5.61], [0.0, 0.0, -5.61], [0.0, 3.931, -5.61], [0.0, 7.862, -5.61], [3.93, 3.931, -5.61], [-3.93, 5.896, -4.171], [-3.93, 9.827, -4.171], [0.0, 1.965, -4.171], [0.0, 5.896, -4.171], [0.0, 9.827, -4.171], [3.93, 5.896, -4.171], [1.965, 9.827, -2.731], [1.965, 1.965, -2.731], [5.896, 5.896, -2.731], [-1.965, 5.896, -2.731], [-1.965, 9.827, -2.731], [1.965, 5.896, -2.731], [1.965, 7.862, -1.39], [-5.896, 7.862, -1.39], [5.896, 3.931, -1.39], [-1.965, 3.931, -1.39], [-1.965, 7.862, -1.39], [1.965, 3.931, -1.39], [-3.93, 3.931, -0.048], [-3.93, 7.862, -0.048], [0.0, 0.0, -0.048], [0.0, 3.931, -0.048], [0.0, 7.862, -0.048], [3.93, 3.931, -0.048], [-3.93, 5.896, 1.39], [-3.93, 9.827, 1.39], [0.0, 1.965, 1.39], [0.0, 5.896, 1.39], [0.0, 9.827, 1.39], [3.93, 5.896, 1.39], [1.965, 9.827, 2.83], [1.965, 1.965, 2.83], [5.896, 5.896, 2.83], [-1.965, 5.896, 2.83], [-1.965, 9.827, 2.83], [1.965, 5.896, 2.83], [1.965, 7.862, 4.172], [-5.896, 7.862, 4.172], [5.896, 3.931, 4.172], [-1.965, 3.931, 4.172], [-1.965, 7.862, 4.172], [1.965, 3.931, 4.172], [-3.93, 3.931, 5.513], [-3.93, 7.862, 5.513], [0.0, 0.0, 5.513], [0.0, 3.931, 5.513], [0.0, 7.862, 5.513], [3.93, 3.931, 5.513], [-3.924, 5.897, 6.96], [-3.921, 9.825, 6.949], [0.002, 1.964, 6.95], [-0.016, 5.89, 6.952], [-0.014, 9.828, 6.944], [3.943, 5.898, 6.946], [1.964, 5.882, 8.359], [-5.91, 5.906, 8.366], [1.974, 1.966, 8.377], [-1.964, 9.829, 8.406], [-1.957, 1.972, 8.399], [-1.967, 5.891, 8.424], [1.928, 7.855, 9.674], [-5.936, 7.866, 9.722], [2.03, 3.927, 9.713], [-1.983, 7.877, 9.769], [-1.927, 3.912, 9.769], [5.891, 3.937, 9.763], [3.87, 7.816, 11.0], [-3.995, 7.878, 11.078], [0.012, 7.891, 11.088], [0.116, 3.935, 11.085], [-0.018, 0.083, 11.111], [3.954, 3.88, 11.148], [-3.886, 5.832, 12.414], [0.047, 5.908, 12.514], [-0.01, 9.892, 12.539], [3.901, 5.913, 12.545], [-4.091, 9.776, 12.613], [0.072, 2.024, 12.61], [-1.984, 2.765, 13.719], [-2.014, 9.377, 13.8], [-1.951, 5.335, 13.885], [2.039, 9.726, 13.838], [1.969, 5.917, 14.053], [1.832, 2.162, 14.411], [-1.658, 7.378, 15.04], [1.87, 7.991, 15.662], [0.498, 4.24, 15.578], [-5.002, 7.153, 15.797], [-1.742, 1.606, 15.834], [-2.912, 10.276, 15.916], [2.796, 1.538, 16.599], [-0.193, 7.343, 16.72], [2.01, 5.784, 16.538], [-2.923, 7.905, 16.807], [0.316, 2.257, 16.884], [-1.772, 3.795, 16.688], [-4.15, 5.152, 16.888], [4.295, 4.476, 16.892], [6.752, 3.63, 17.014], [1.14, 9.845, 17.032], [4.037, 6.757, 17.632], [2.202, 3.665, 17.623], [-1.022, 9.273, 17.744], [-6.814, 8.117, 17.768], [-1.99, 5.895, 17.661], [0.866, 6.396, 18.665], [-4.039, 8.769, 18.802], [-0.788, 3.216, 18.781], [-5.318, 5.492, 18.861], [5.45, 4.061, 18.913], [5.176, 6.241, 19.912], [-1.102, 5.319, 19.858], [-5.865, 7.594, 19.904], [0.504, 8.606, 19.705], [3.573, 3.02, 19.89], [2.789, 7.275, 19.816], [-3.358, 6.627, 19.621], [-0.342, 1.054, 19.699], [-1.99, 9.616, 19.866], [1.221, 4.203, 19.711], [3.179, 5.17, 20.819], [-3.201, 4.487, 20.837], [-0.097, 10.728, 20.804], [-1.35, 7.483, 20.765], [1.614, 2.029, 20.853], [-1.367, 1.634, 21.828], [0.16, 4.738, 21.828], [-4.576, 7.087, 21.82], [1.615, 7.92, 21.836], [4.813, 2.41, 21.879], [-1.865, 3.808, 22.726], [-0.308, 6.945, 22.884], [2.917, 1.388, 22.933], [1.199, 10.126, 22.684], [4.458, 4.605, 22.767], [-4.32, 4.983, 23.024], [-2.631, 8.073, 22.714], [0.549, 2.654, 22.967], [6.77, 3.455, 22.983], [2.051, 5.713, 22.901]]}, "structure_relaxed_in_r2scan": {"lattice_angstrom": [[7.861, 3.931, 0.0], [-7.861, 7.861, 0.0], [1.267, -1.056, 39.945]], "species": ["As", "As", "As", "As", "As", "As", "As", "As", "As", "As", "Ni", "Ni", "Ni", "Ni", "Ni", "Ni", "Ni", "Ni", "Ni", "Ni", "As", "As", "As", "As", "As", "As", "Ga", "Ga", "Ga", "Ga", "Ga", "Ga", "As", "As", "As", "As", "As", "As", "Ga", "Ga", "Ga", "Ga", "Ga", "Ga", "P", "P", "P", "P", "P", "P", "Ga", "Ga", "Ga", "Ga", "Ga", "Ga", "As", "As", "As", "As", "As", "As", "Ga", "Ga", "Ga", "Ga", "Ga", "Ga", "P", "P", "P", "P", "P", "P", "Ga", "Ga", "Ga", "Ga", "Ga", "Ga", "As", "As", "As", "As", "As", "As", "Ga", "Ga", "Ga", "Ga", "Ga", "Ga", "P", "P", "P", "P", "P", "P", "Ga", "Ga", "Ga", "Ga", "Ga", "Ga", "As", "As", "As", "As", "As", "As", "Ga", "Ga", "Ga", "Ga", "Ga", "Ga", "P", "P", "P", "P", "P", "P", "Ga", "Ga", "Ga", "Ga", "Ga", "Ga", "As", "As", "As", "As", "As", "As", "Ga", "Ga", "Ga", "Ga", "Ga", "Ga", "P", "As", "As", "As", "As", "As", "Ni", "Ni", "Ni", "Ni", "Ni", "Ni", "Ni", "Ni", "Ni", "Ni", "As", "As", "As", "As", "As", "As", "As", "As", "As", "As", "Ni", "Ni", "Ni", "Ni", "Ni", "Ni", "Ni", "Ni", "Ni", "Ni", "As", "As", "As", "As", "As", "As", "As", "As", "As", "As", "Ni", "Ni", "Ni", "Ni", "Ni", "Ni", "Ni", "Ni", "Ni", "Ni"], "cartesian_positions_angstrom": [[2.804, 7.804, -16.171], [-0.324, 1.5, -16.092], [-3.549, 7.058, -16.09], [1.382, 4.617, -16.035], [-2.16, 10.209, -16.055], [4.268, 5.089, -15.026], [-0.341, 7.53, -15.021], [0.734, 10.732, -15.044], [-2.054, 4.259, -14.968], [2.917, 1.754, -15.057], [0.023, 5.292, -14.323], [1.672, 8.691, -14.344], [-5.034, 7.214, -14.273], [-1.568, 2.08, -14.203], [-2.324, 6.441, -14.15], [3.7, 7.121, -14.074], [-1.042, 9.688, -14.031], [0.859, 1.199, -14.026], [4.519, 3.019, -13.976], [2.417, 4.593, -13.62], [-4.127, 5.339, -13.147], [0.506, 3.323, -13.102], [1.581, 6.688, -13.027], [6.366, 3.979, -12.93], [-2.008, 8.128, -12.58], [-5.826, 8.077, -12.271], [3.8, 4.035, -11.672], [-0.066, 7.604, -11.224], [-3.223, 4.096, -11.077], [-0.738, 3.793, -11.051], [0.018, 11.605, -11.005], [-3.809, 8.1, -10.938], [3.911, 5.927, -9.947], [3.934, 2.288, -9.751], [-0.025, 5.738, -9.7], [0.03, 9.593, -9.715], [-3.895, 6.003, -9.659], [-0.051, 1.873, -9.684], [2.009, 5.873, -8.367], [5.803, 5.838, -8.319], [-1.971, 9.839, -8.295], [1.97, 2.006, -8.301], [-5.881, 5.874, -8.258], [-1.953, 5.925, -8.21], [1.977, 7.824, -6.958], [-5.892, 7.874, -6.964], [5.892, 3.919, -6.932], [-1.978, 3.902, -6.953], [-1.967, 7.89, -6.918], [1.97, 3.947, -6.946], [-3.93, 3.931, -5.61], [-3.93, 7.862, -5.61], [0.0, 0.0, -5.61], [0.0, 3.931, -5.61], [0.0, 7.862, -5.61], [3.93, 3.931, -5.61], [-3.93, 5.896, -4.171], [-3.93, 9.827, -4.171], [0.0, 1.965, -4.171], [0.0, 5.896, -4.171], [0.0, 9.827, -4.171], [3.93, 5.896, -4.171], [1.965, 9.827, -2.731], [1.965, 1.965, -2.731], [5.896, 5.896, -2.731], [-1.965, 5.896, -2.731], [-1.965, 9.827, -2.731], [1.965, 5.896, -2.731], [1.965, 7.862, -1.39], [-5.896, 7.862, -1.39], [5.896, 3.931, -1.39], [-1.965, 3.931, -1.39], [-1.965, 7.862, -1.39], [1.965, 3.931, -1.39], [-3.93, 3.931, -0.048], [-3.93, 7.862, -0.048], [0.0, 0.0, -0.048], [0.0, 3.931, -0.048], [0.0, 7.862, -0.048], [3.93, 3.931, -0.048], [-3.93, 5.896, 1.39], [-3.93, 9.827, 1.39], [0.0, 1.965, 1.39], [0.0, 5.896, 1.39], [0.0, 9.827, 1.39], [3.93, 5.896, 1.39], [1.965, 9.827, 2.83], [1.965, 1.965, 2.83], [5.896, 5.896, 2.83], [-1.965, 5.896, 2.83], [-1.965, 9.827, 2.83], [1.965, 5.896, 2.83], [1.965, 7.862, 4.172], [-5.896, 7.862, 4.172], [5.896, 3.931, 4.172], [-1.965, 3.931, 4.172], [-1.965, 7.862, 4.172], [1.965, 3.931, 4.172], [-3.93, 3.931, 5.513], [-3.93, 7.862, 5.513], [0.0, 0.0, 5.513], [0.0, 3.931, 5.513], [0.0, 7.862, 5.513], [3.93, 3.931, 5.513], [-3.913, 5.895, 6.966], [-3.908, 9.823, 6.95], [0.01, 1.962, 6.95], [-0.004, 5.888, 6.958], [-0.01, 9.826, 6.943], [3.945, 5.898, 6.95], [1.974, 5.871, 8.37], [-5.906, 5.898, 8.363], [1.986, 1.947, 8.374], [-1.954, 9.814, 8.409], [-1.949, 1.953, 8.394], [-1.954, 5.876, 8.432], [1.934, 7.853, 9.67], [-5.931, 7.85, 9.714], [2.042, 3.903, 9.706], [-1.973, 7.863, 9.768], [-1.915, 3.886, 9.753], [5.91, 3.921, 9.749], [3.884, 7.802, 10.968], [-3.995, 7.86, 11.047], [0.018, 7.879, 11.078], [0.129, 3.897, 11.056], [-0.009, 0.062, 11.088], [3.978, 3.867, 11.112], [-3.892, 5.823, 12.381], [0.092, 5.874, 12.479], [-0.001, 9.881, 12.53], [3.933, 5.89, 12.511], [-4.084, 9.765, 12.579], [0.075, 1.989, 12.599], [-1.976, 2.771, 13.712], [-2.007, 9.358, 13.787], [-1.928, 5.311, 13.825], [2.048, 9.697, 13.836], [2.017, 5.882, 14.032], [1.865, 2.173, 14.376], [-1.668, 7.351, 15.009], [1.861, 7.996, 15.69], [0.491, 4.235, 15.539], [-5.036, 7.166, 15.789], [-1.742, 1.602, 15.841], [-2.941, 10.307, 15.892], [2.785, 1.548, 16.563], [-0.234, 7.34, 16.724], [1.974, 5.778, 16.49], [-2.937, 7.912, 16.741], [0.324, 2.314, 16.914], [-1.749, 3.809, 16.669], [-4.193, 5.175, 16.919], [4.305, 4.499, 16.933], [6.75, 3.61, 16.994], [1.113, 9.838, 17.029], [4.028, 6.79, 17.613], [2.224, 3.659, 17.627], [-1.06, 9.268, 17.73], [-6.836, 8.14, 17.744], [-2.024, 5.906, 17.672], [0.924, 6.344, 18.629], [-3.988, 8.746, 18.781], [-0.835, 3.229, 18.788], [-5.369, 5.538, 18.879], [5.511, 4.059, 18.915], [5.15, 6.211, 19.876], [-1.077, 5.355, 19.819], [-5.849, 7.672, 19.868], [0.447, 8.545, 19.612], [3.565, 3.051, 19.794], [2.792, 7.329, 19.799], [-3.37, 6.574, 19.639], [-0.308, 1.089, 19.732], [-2.003, 9.651, 19.87], [1.194, 4.17, 19.725], [3.153, 5.192, 20.798], [-3.142, 4.464, 20.842], [-0.045, 10.69, 20.786], [-1.4, 7.502, 20.744], [1.652, 2.044, 20.843], [-1.401, 1.679, 21.828], [0.134, 4.769, 21.838], [-4.639, 7.114, 21.833], [1.618, 7.937, 21.816], [4.762, 2.462, 21.845], [-1.87, 3.839, 22.802], [-0.328, 6.989, 22.865], [2.899, 1.42, 22.932], [1.147, 10.09, 22.741], [4.444, 4.654, 22.755], [-4.331, 5.018, 23.025], [-2.661, 8.096, 22.683], [0.542, 2.666, 22.949], [6.748, 3.472, 22.93], [2.038, 5.736, 22.879]]}}, {"contact_face": "(10-11)", "contact_strains_percent": [2.9, -5.9], "area_angstrom2": 61.8, "formula": "As50Ga39Ni29P16", "electron_barrier_eV": 1.12, "hole_barrier_eV": 0.69, "interface_energy_J_per_m2": 1.01, "k_mesh": [4, 4, 1], "largest_force_eV_per_angstrom": 0.083, "relaxation_settled": true, "thickest_mixed_layer_angstrom": 0.0, "contact_atoms": 59, "contact_atoms_over_3.6_angstrom_from_the_semiconductors": 38, "structure_from_the_learned_potential": {"lattice_angstrom": [[7.861, 0.0, 0.0], [0.0, 7.861, 0.0], [1.494, -2.152, 39.872]], "species": ["Ni", "Ni", "Ni", "As", "As", "As", "Ni", "Ni", "Ni", "As", "As", "As", "Ni", "Ni", "Ga", "Ga", "Ga", "As", "As", "As", "As", "Ga", "Ga", "Ga", "Ga", "P", "P", "P", "P", "Ga", "Ga", "Ga", "Ga", "As", "As", "As", "As", "Ga", "Ga", "Ga", "Ga", "P", "P", "P", "P", "Ga", "Ga", "Ga", "Ga", "As", "As", "As", "As", "Ga", "Ga", "Ga", "Ga", "P", "P", "P", "P", "Ga", "Ga", "Ga", "Ga", "As", "As", "As", "As", "Ga", "Ga", "Ga", "Ga", "P", "P", "P", "P", "Ga", "Ga", "Ga", "Ga", "As", "As", "As", "As", "Ga", "Ga", "Ga", "Ga", "As", "Ni", "As", "As", "As", "Ni", "Ni", "As", "As", "Ni", "Ni", "Ni", "As", "As", "As", "Ni", "Ni", "Ni", "As", "As", "As", "Ni", "Ni", "Ni", "As", "As", "As", "Ni", "Ni", "Ni", "As", "As", "As", "Ni", "Ni", "Ni", "As", "As", "As", "Ni", "Ni", "Ni", "As", "As", "As"], "cartesian_positions_angstrom": [[5.927, 3.866, -14.503], [3.317, 6.518, -14.393], [0.715, 1.272, -14.366], [4.804, 0.19, -13.319], [2.086, 2.745, -13.263], [7.268, 5.272, -13.121], [1.786, 5.059, -13.134], [7.104, 7.703, -13.138], [4.432, 2.483, -13.126], [4.298, 4.838, -12.989], [6.844, 2.323, -12.871], [1.631, 7.427, -12.785], [5.504, 6.419, -11.771], [0.42, 3.73, -11.458], [3.457, 0.168, -11.124], [2.797, 4.088, -10.937], [7.59, 7.701, -10.84], [3.993, 5.978, -9.81], [0.057, 2.038, -9.83], [0.057, 5.552, -9.791], [3.838, 2.126, -9.775], [5.914, 2.015, -8.393], [5.969, 5.838, -8.293], [1.936, 1.961, -8.258], [1.946, 5.929, -8.275], [5.902, 0.013, -7.027], [5.882, 3.903, -6.946], [1.96, 7.869, -6.935], [1.978, 3.942, -6.943], [0.0, 0.0, -5.61], [7.861, 3.931, -5.61], [3.93, 7.862, -5.61], [3.93, 3.931, -5.61], [0.0, 1.965, -4.171], [0.0, 5.896, -4.171], [3.93, 1.965, -4.171], [3.93, 5.896, -4.171], [5.896, 1.965, -2.731], [5.896, 5.896, -2.731], [1.965, 1.965, -2.731], [1.965, 5.896, -2.731], [5.896, 0.0, -1.39], [5.896, 3.931, -1.39], [1.965, 7.862, -1.39], [1.965, 3.931, -1.39], [0.0, 0.0, -0.048], [7.861, 3.931, -0.048], [3.93, 7.862, -0.048], [3.93, 3.931, -0.048], [0.0, 1.965, 1.39], [0.0, 5.896, 1.39], [3.93, 1.965, 1.39], [3.93, 5.896, 1.39], [5.896, 1.965, 2.83], [5.896, 5.896, 2.83], [1.965, 1.965, 2.83], [1.965, 5.896, 2.83], [5.896, 0.0, 4.172], [5.896, 3.931, 4.172], [1.965, 7.862, 4.172], [1.965, 3.931, 4.172], [0.0, 0.0, 5.513], [7.861, 3.931, 5.513], [3.93, 7.862, 5.513], [3.93, 3.931, 5.513], [0.01, 1.955, 6.956], [0.003, 5.906, 6.96], [3.935, 1.958, 6.941], [3.914, 5.903, 6.954], [5.884, 5.92, 8.374], [5.893, 1.94, 8.376], [1.985, 1.965, 8.388], [1.962, 5.902, 8.418], [5.881, 3.93, 9.657], [1.962, 3.915, 9.741], [2.0, 0.022, 9.78], [5.879, 7.859, 9.778], [7.799, 3.893, 11.019], [3.97, 3.916, 11.031], [0.016, 0.046, 11.089], [3.936, 0.01, 11.203], [0.116, 5.87, 12.42], [7.662, 1.994, 12.556], [4.003, 5.806, 12.584], [3.92, 2.051, 12.606], [1.815, 2.56, 13.729], [1.997, 5.288, 13.895], [6.09, 5.799, 13.914], [5.771, 2.33, 14.279], [7.017, 4.085, 15.765], [1.582, 3.906, 15.87], [4.543, 6.77, 15.882], [1.963, 1.416, 15.887], [1.332, 6.324, 16.084], [6.888, 6.432, 16.135], [4.349, 1.266, 16.235], [6.643, 0.828, 16.223], [3.858, 3.534, 16.354], [0.281, 2.286, 17.316], [2.799, 7.612, 17.394], [5.372, 4.998, 17.379], [1.667, 3.828, 18.39], [6.849, 6.436, 18.556], [4.205, 1.153, 18.622], [1.38, 6.164, 18.668], [6.573, 1.002, 18.708], [4.028, 3.529, 18.766], [6.433, 3.361, 18.864], [3.773, 5.955, 18.9], [1.091, 0.681, 18.962], [2.531, 2.176, 20.066], [5.241, 7.377, 20.1], [7.842, 4.788, 20.07], [6.665, 0.998, 21.219], [1.428, 6.231, 21.182], [4.038, 3.615, 21.2], [1.178, 0.738, 21.431], [3.784, 5.988, 21.42], [6.425, 3.364, 21.397], [0.924, 3.118, 21.627], [3.556, 0.507, 21.608], [6.16, 5.725, 21.625], [4.98, 1.983, 22.752], [7.639, 7.17, 22.757], [2.383, 4.563, 22.761], [1.216, 0.763, 23.936], [3.819, 6.018, 23.917], [6.452, 3.404, 23.907], [3.572, 0.539, 24.078], [6.199, 5.768, 24.072], [0.989, 3.189, 24.157], [3.343, 2.911, 24.329], [5.933, 0.285, 24.286], [0.754, 5.556, 24.296]]}, "structure_relaxed_in_r2scan": {"lattice_angstrom": [[7.861, 0.0, 0.0], [0.0, 7.861, 0.0], [1.474, -2.245, 39.933]], "species": ["Ni", "Ni", "Ni", "As", "As", "As", "Ni", "Ni", "Ni", "As", "As", "As", "Ni", "Ni", "Ga", "Ga", "Ga", "As", "As", "As", "As", "Ga", "Ga", "Ga", "Ga", "P", "P", "P", "P", "Ga", "Ga", "Ga", "Ga", "As", "As", "As", "As", "Ga", "Ga", "Ga", "Ga", "P", "P", "P", "P", "Ga", "Ga", "Ga", "Ga", "As", "As", "As", "As", "Ga", "Ga", "Ga", "Ga", "P", "P", "P", "P", "Ga", "Ga", "Ga", "Ga", "As", "As", "As", "As", "Ga", "Ga", "Ga", "Ga", "P", "P", "P", "P", "Ga", "Ga", "Ga", "Ga", "As", "As", "As", "As", "Ga", "Ga", "Ga", "Ga", "As", "Ni", "As", "As", "As", "Ni", "Ni", "As", "As", "Ni", "Ni", "Ni", "As", "As", "As", "Ni", "Ni", "Ni", "As", "As", "As", "Ni", "Ni", "Ni", "As", "As", "As", "Ni", "Ni", "Ni", "As", "As", "As", "Ni", "Ni", "Ni", "As", "As", "As", "Ni", "Ni", "Ni", "As", "As", "As"], "cartesian_positions_angstrom": [[5.934, 3.906, -14.565], [3.311, 6.586, -14.41], [0.677, 1.339, -14.391], [4.784, 0.235, -13.334], [2.037, 2.726, -13.175], [7.228, 5.249, -13.082], [1.754, 5.073, -13.23], [7.115, 7.693, -13.2], [4.4, 2.52, -13.305], [4.27, 4.865, -13.024], [6.832, 2.364, -12.914], [1.663, 7.476, -12.815], [5.491, 6.467, -11.841], [0.496, 3.761, -11.438], [3.512, 0.097, -11.09], [2.857, 4.053, -10.927], [7.537, 7.703, -10.871], [3.959, 5.938, -9.747], [0.082, 2.031, -9.833], [0.081, 5.553, -9.793], [3.853, 2.076, -9.754], [5.937, 2.005, -8.398], [5.991, 5.829, -8.303], [1.944, 1.941, -8.247], [1.94, 5.924, -8.253], [5.91, 0.006, -7.02], [5.886, 3.899, -6.945], [1.957, 7.862, -6.913], [1.974, 3.932, -6.933], [0.0, 0.0, -5.61], [7.861, 3.931, -5.61], [3.93, 7.862, -5.61], [3.93, 3.931, -5.61], [0.0, 1.965, -4.171], [0.0, 5.896, -4.171], [3.93, 1.965, -4.171], [3.93, 5.896, -4.171], [5.896, 1.965, -2.731], [5.896, 5.896, -2.731], [1.965, 1.965, -2.731], [1.965, 5.896, -2.731], [5.896, 0.0, -1.39], [5.896, 3.931, -1.39], [1.965, 7.862, -1.39], [1.965, 3.931, -1.39], [0.0, 0.0, -0.048], [7.861, 3.931, -0.048], [3.93, 7.862, -0.048], [3.93, 3.931, -0.048], [0.0, 1.965, 1.39], [0.0, 5.896, 1.39], [3.93, 1.965, 1.39], [3.93, 5.896, 1.39], [5.896, 1.965, 2.83], [5.896, 5.896, 2.83], [1.965, 1.965, 2.83], [1.965, 5.896, 2.83], [5.896, 0.0, 4.172], [5.896, 3.931, 4.172], [1.965, 7.862, 4.172], [1.965, 3.931, 4.172], [0.0, 0.0, 5.513], [7.861, 3.931, 5.513], [3.93, 7.862, 5.513], [3.93, 3.931, 5.513], [0.02, 1.956, 6.96], [0.014, 5.907, 6.963], [3.947, 1.959, 6.938], [3.925, 5.905, 6.951], [5.894, 5.927, 8.378], [5.903, 1.94, 8.383], [2.004, 1.967, 8.39], [1.978, 5.907, 8.421], [5.9, 3.936, 9.654], [1.993, 3.921, 9.732], [2.024, 0.027, 9.775], [5.899, 7.863, 9.784], [7.831, 3.907, 10.996], [3.997, 3.925, 11.039], [0.045, 0.058, 11.078], [3.958, -0.001, 11.206], [0.156, 5.883, 12.393], [7.718, 2.015, 12.532], [4.045, 5.809, 12.607], [3.958, 2.046, 12.602], [1.858, 2.593, 13.74], [2.014, 5.294, 13.902], [6.162, 5.844, 13.913], [5.837, 2.298, 14.22], [6.988, 4.078, 15.755], [1.562, 3.944, 15.907], [4.478, 6.772, 15.946], [1.981, 1.429, 15.892], [1.326, 6.364, 16.047], [6.866, 6.444, 16.136], [4.363, 1.269, 16.359], [6.642, 0.852, 16.14], [3.865, 3.545, 16.318], [0.276, 2.28, 17.297], [2.745, 7.622, 17.43], [5.371, 4.984, 17.364], [1.62, 3.816, 18.412], [6.856, 6.44, 18.542], [4.159, 1.137, 18.685], [1.392, 6.134, 18.705], [6.529, 1.016, 18.68], [3.989, 3.534, 18.745], [6.412, 3.358, 18.854], [3.78, 5.962, 18.894], [1.049, 0.673, 18.963], [2.476, 2.203, 20.064], [5.248, 7.356, 20.097], [7.806, 4.79, 20.065], [6.627, 0.969, 21.261], [1.4, 6.218, 21.207], [4.014, 3.624, 21.193], [1.151, 0.74, 21.445], [3.755, 6.006, 21.449], [6.407, 3.342, 21.383], [0.899, 3.115, 21.638], [3.533, 0.508, 21.615], [6.142, 5.717, 21.621], [4.927, 1.985, 22.743], [7.642, 7.136, 22.782], [2.35, 4.547, 22.757], [1.224, 0.756, 23.956], [3.763, 5.991, 23.964], [6.405, 3.36, 23.958], [3.589, 0.531, 24.183], [6.145, 5.756, 24.067], [0.961, 3.19, 24.198], [3.316, 2.917, 24.328], [5.943, 0.302, 24.216], [0.724, 5.529, 24.312]]}}], "notes_on_the_results": {"notes": ["the search could add or remove atoms at the chemical potentials given, as if from a reservoir, and the interface energy includes what that gained; had the two crystals been their only source, with pure elements left over or the alloy's proportions shifted, the same cells would give 1.13 J/m², or less if those elements reacted in turn", "along (001) this ordered alloy is a stack of pure planes, and the search tried only three of each face's four endings, so which parent compound's layer meets the contact, and a surplus of up to a plane, may come from that limit or from only a slight preference"]}, "run_times": ["structure search with the learned potential PET-MAD, 2 runs (134 to 196 atoms): 792 to 875 s each on 16 vCPUs (AMD EPYC, Intel Xeon).", "r²SCAN relaxation in our DFT code (196 atoms): 506 s on 60 vCPUs (AMD EPYC).", "r²SCAN single point in our DFT code (196 atoms): 1,076 s on 60 vCPUs (AMD EPYC).", "r²SCAN relaxation in our DFT code (134 atoms): 228 s on 16 vCPUs (Intel Xeon).", "r²SCAN single point in our DFT code (134 atoms): 327 s on 16 vCPUs (AMD EPYC)."]}